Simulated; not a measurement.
{"material": "amorphous Hf₀.₉Mg₀.₁O₁.₉ on GaN", "family": "amorphous insulators on GaN and silicon carbide", "design": {"channel": "GaN", "host": "Hf", "guest": "Mg", "share": 0.1, "nitrogen": 0}, "what": "one periodic stack of amorphous Hf₀.₉Mg₀.₁O₁.₉ and GaN(0001), with two interfaces", "formula": "Ga120Hf33Mg4H18N120O79", "method": "Quenched from the melt with the learned potential PET-MAD, and partly relaxed in r²SCAN with the channel's inner planes held. The barriers use this stack's line-up, HSE06 edges for the channel, and dielectric-dependent PBE0 edges for the vibrating glass. The channel is two mirrored halves, whose backs are capped with hydrogen and face each other across a gap.", "check_against_measurements": {"summary": "Barriers for holes were compared with 18 photoemission values from three groups, mostly of simple oxides on GaN. A change of insulator within one group's values was 0.63 eV off, against 1.03 eV for predicting no change, but among the metal oxides alone it was hardly better than predicting no change. Barriers for electrons failed the same check (1.6 eV off, no better than no change), and oxynitrides, the interface's own dipole and the other properties are unchecked.", "properties": {"barrier for holes": {"bar": "missed, with an error in a change of 0.63 eV, where 0.5 was allowed and predicting no change gives 1.03", "least_change_taken_as_resolved": "0.65 eV"}}, "failed": {"barrier for electrons": "an error in a change of 1.63 eV, against a bar of 0.50 and 1.60 for predicting no change"}}, "known_limit": "Against 12 measured cases on GaN and SiC, ten of this method's conduction edges were within about 0.8 eV, as often high as low. MgO's was about 3 eV too low, and that of an oxide of Al and Ti 1.5 eV too high. So a change in the barrier for electrons between insulators was no better than predicting none.", "caveats": ["By our own rule, a cell is partly crystallised if its cations' strongest Bragg peak is over half a perfect crystal's. Glassy ones have 0.15 to 0.4 of it, and some lie between.", "The hybrid's gaps of these glasses can miss those of real films by about 2 eV either way. Silica's is 9.9 eV against a measured 8.9 (Afanas'ev and Stesmans, 2000), and MgO's barriers on GaN are 2.3 eV for holes and 0.1 for electrons, against a measured 1.2 and 2.8 (Supardan and colleagues, 2019)."], "against_photoemission": "This very pair wasn't compared. In the check's HfO₂ on GaN, the barrier for holes is 0.31 eV above the median of 2 series of measurements (whose values span 1.3 eV). This design may miss by another amount.", "quench_ps": 13.8, "partly_crystallised": false, "strongest_bragg_peak_of_the_cations": 0.292, "barriers_ev": {"electrons": 1.766, "holes": 1.072}, "r2scan_gap_at_one_k_point_ev": 2.341, "largest_force_left_ev_angstrom": 0.075, "structure_from_learned_potential": {"lattice_angstrom": [[9.567, 5.524, 0.0], [-9.567, 5.524, 0.0], [0.0, 0.0, 44.291]], "sites_fractional": [["Ga", 0.0025, 0.4949, 0.6332], ["Ga", 0.1639, 0.8253, 0.6331], ["Ga", 0.9991, 0.9991, 0.6315], ["Ga", 0.166, 0.3288, 0.6326], ["Ga", 0.3346, 0.6652, 0.6349], ["Ga", 0.334, 0.1619, 0.6322], ["Ga", 0.4999, 0.4957, 0.6326], ["Ga", 0.6607, 0.8251, 0.6355], ["Ga", 0.497, 0.9927, 0.6314], ["Ga", 0.6662, 0.3283, 0.6361], ["Ga", 0.8257, 0.6604, 0.6331], ["Ga", 0.8298, 0.1653, 0.6339], ["N", 0.1676, 0.6623, 0.6188], ["N", 0.3283, 0.9927, 0.6187], ["N", 0.1674, 0.1629, 0.618], ["N", 0.3324, 0.4977, 0.6198], ["N", 0.4989, 0.8272, 0.6184], ["N", 0.5027, 0.3304, 0.6189], ["N", 0.6629, 0.663, 0.6184], ["N", 0.8278, 0.9953, 0.6204], ["N", 0.6644, 0.1635, 0.619], ["N", 0.833, 0.4959, 0.6205], ["N", 0.9968, 0.8284, 0.6196], ["N", 0.9991, 0.3274, 0.6184], ["Ga", 0.1673, 0.6661, 0.5749], ["Ga", 0.3325, 0.9989, 0.5746], ["Ga", 0.1671, 0.1665, 0.5743], ["Ga", 0.3334, 0.5003, 0.5752], ["Ga", 0.5, 0.8319, 0.5748], ["Ga", 0.5013, 0.3333, 0.575], ["Ga", 0.6662, 0.6668, 0.5747], ["Ga", 0.8316, 0.9992, 0.5755], ["Ga", 0.6668, 0.167, 0.575], ["Ga", 0.8329, 0.499, 0.5756], ["Ga", 0.9997, 0.8324, 0.575], ["Ga", 0.9998, 0.3324, 0.5747], ["N", 0.0, 0.5, 0.5604], ["N", 0.1667, 0.8333, 0.5604], ["N", 0.0, 0.0, 0.5604], ["N", 0.1667, 0.3333, 0.5604], ["N", 0.3333, 0.6667, 0.5604], ["N", 0.3333, 0.1667, 0.5604], ["N", 0.5, 0.5, 0.5604], ["N", 0.6667, 0.8333, 0.5604], ["N", 0.5, 0.0, 0.5604], ["N", 0.6667, 0.3333, 0.5604], ["N", 0.8333, 0.6667, 0.5604], ["N", 0.8333, 0.1667, 0.5604], ["Ga", 0.0, 0.5, 0.5162], ["Ga", 0.1667, 0.8333, 0.5162], ["Ga", 0.0, 0.0, 0.5162], ["Ga", 0.1667, 0.3333, 0.5162], ["Ga", 0.3333, 0.6667, 0.5162], ["Ga", 0.3333, 0.1667, 0.5162], ["Ga", 0.5, 0.5, 0.5162], ["Ga", 0.6667, 0.8333, 0.5162], ["Ga", 0.5, 0.0, 0.5162], ["Ga", 0.6667, 0.3333, 0.5162], ["Ga", 0.8333, 0.6667, 0.5162], ["Ga", 0.8333, 0.1667, 0.5162], ["N", 0.1667, 0.6667, 0.5018], ["N", 0.3333, 1.0, 0.5018], ["N", 0.1667, 0.1667, 0.5018], ["N", 0.3333, 0.5, 0.5018], ["N", 0.5, 0.8333, 0.5018], ["N", 0.5, 0.3333, 0.5018], ["N", 0.6667, 0.6667, 0.5018], ["N", 0.8333, 1.0, 0.5018], ["N", 0.6667, 0.1667, 0.5018], ["N", 0.8333, 0.5, 0.5018], ["N", 0.0, 0.8333, 0.5018], ["N", 1.0, 0.3333, 0.5018], ["Ga", 0.1667, 0.6667, 0.4576], ["Ga", 0.3333, 1.0, 0.4576], ["Ga", 0.1667, 0.1667, 0.4576], ["Ga", 0.3333, 0.5, 0.4576], ["Ga", 0.5, 0.8333, 0.4576], ["Ga", 0.5, 0.3333, 0.4576], ["Ga", 0.6667, 0.6667, 0.4576], ["Ga", 0.8333, 1.0, 0.4576], ["Ga", 0.6667, 0.1667, 0.4576], ["Ga", 0.8333, 0.5, 0.4576], ["Ga", 0.0, 0.8333, 0.4576], ["Ga", 1.0, 0.3333, 0.4576], ["N", 0.0, 0.5, 0.4431], ["N", 0.1667, 0.8333, 0.4431], ["N", 0.0, 0.0, 0.4431], ["N", 0.1667, 0.3333, 0.4431], ["N", 0.3333, 0.6667, 0.4431], ["N", 0.3333, 0.1667, 0.4431], ["N", 0.5, 0.5, 0.4431], ["N", 0.6667, 0.8333, 0.4431], ["N", 0.5, 0.0, 0.4431], ["N", 0.6667, 0.3333, 0.4431], ["N", 0.8333, 0.6667, 0.4431], ["N", 0.8333, 0.1667, 0.4431], ["Ga", 0.0, 0.5, 0.3989], ["Ga", 0.1667, 0.8333, 0.3989], ["Ga", 0.0, 0.0, 0.3989], ["Ga", 0.1667, 0.3333, 0.3989], ["Ga", 0.3333, 0.6667, 0.3989], ["Ga", 0.3333, 0.1667, 0.3989], ["Ga", 0.5, 0.5, 0.3989], ["Ga", 0.6667, 0.8333, 0.3989], ["Ga", 0.5, 0.0, 0.3989], ["Ga", 0.6667, 0.3333, 0.3989], ["Ga", 0.8333, 0.6667, 0.3989], ["Ga", 0.8333, 0.1667, 0.3989], ["N", 0.1667, 0.6667, 0.3845], ["N", 0.3333, 1.0, 0.3845], ["N", 0.1667, 0.1667, 0.3845], ["N", 0.3333, 0.5, 0.3845], ["N", 0.5, 0.8333, 0.3845], ["N", 0.5, 0.3333, 0.3845], ["N", 0.6667, 0.6667, 0.3845], ["N", 0.8333, 1.0, 0.3845], ["N", 0.6667, 0.1667, 0.3845], ["N", 0.8333, 0.5, 0.3845], ["N", 0.0, 0.8333, 0.3845], ["N", 1.0, 0.3333, 0.3845], ["H", 0.3333, 1.0, 0.3614], ["H", 0.1667, 0.1667, 0.3614], ["H", 0.3333, 0.5, 0.3614], ["H", 0.5, 0.8333, 0.3614], ["H", 0.6667, 0.6667, 0.3614], ["H", 0.6667, 0.1667, 0.3614], ["H", 0.8333, 0.5, 0.3614], ["H", 0.0, 0.8333, 0.3614], ["H", 1.0, 0.3333, 0.3614], ["Ga", 0.0032, 0.4995, 0.9993], ["Ga", 0.1711, 0.8328, 0.9983], ["Ga", 0.0036, 0.999, 0.0014], ["Ga", 0.1685, 0.33, 0.0007], ["Ga", 0.3333, 0.662, 0.9989], ["Ga", 0.3318, 0.1622, 0.0019], ["Ga", 0.5028, 0.4992, 0.0013], ["Ga", 0.6677, 0.8307, 0.0024], ["Ga", 0.5003, 0.0009, 0.0009], ["Ga", 0.6698, 0.3362, 0.9997], ["Ga", 0.8354, 0.6701, 0.9999], ["Ga", 0.8351, 0.1627, 0.0001], ["N", 0.1698, 0.6656, 0.0135], ["N", 0.3339, 0.9967, 0.0153], ["N", 0.1674, 0.1659, 0.0157], ["N", 0.334, 0.4984, 0.0142], ["N", 0.4981, 0.8309, 0.014], ["N", 0.4997, 0.3303, 0.0146], ["N", 0.6669, 0.6653, 0.0159], ["N", 0.835, 0.9975, 0.0153], ["N", 0.6693, 0.1674, 0.0134], ["N", 0.8386, 0.5028, 0.014], ["N", 0.0057, 0.8331, 0.014], ["N", 0.0013, 0.3319, 0.0142], ["Ga", 0.1672, 0.6667, 0.058], ["Ga", 0.3328, 0.9989, 0.0589], ["Ga", 0.1667, 0.1668, 0.0593], ["Ga", 0.3334, 0.5002, 0.0586], ["Ga", 0.4991, 0.8327, 0.0585], ["Ga", 0.5001, 0.3329, 0.0587], ["Ga", 0.667, 0.6664, 0.0593], ["Ga", 0.8339, 0.0001, 0.0591], ["Ga", 0.6672, 0.1671, 0.0582], ["Ga", 0.8345, 0.5007, 0.0582], ["Ga", 0.0011, 0.833, 0.0583], ["Ga", 0.0002, 0.3335, 0.0584], ["N", 0.0, 0.5, 0.0731], ["N", 0.1667, 0.8333, 0.0731], ["N", 0.0, 0.0, 0.0731], ["N", 0.1667, 0.3333, 0.0731], ["N", 0.3333, 0.6667, 0.0731], ["N", 0.3333, 0.1667, 0.0731], ["N", 0.5, 0.5, 0.0731], ["N", 0.6667, 0.8333, 0.0731], ["N", 0.5, 0.0, 0.0731], ["N", 0.6667, 0.3333, 0.0731], ["N", 0.8333, 0.6667, 0.0731], ["N", 0.8333, 0.1667, 0.0731], ["Ga", 0.0, 0.5, 0.1173], ["Ga", 0.1667, 0.8333, 0.1173], ["Ga", 0.0, 0.0, 0.1173], ["Ga", 0.1667, 0.3333, 0.1173], ["Ga", 0.3333, 0.6667, 0.1173], ["Ga", 0.3333, 0.1667, 0.1173], ["Ga", 0.5, 0.5, 0.1173], ["Ga", 0.6667, 0.8333, 0.1173], ["Ga", 0.5, 0.0, 0.1173], ["Ga", 0.6667, 0.3333, 0.1173], ["Ga", 0.8333, 0.6667, 0.1173], ["Ga", 0.8333, 0.1667, 0.1173], ["N", 0.1667, 0.6667, 0.1317], ["N", 0.3333, 1.0, 0.1317], ["N", 0.1667, 0.1667, 0.1317], ["N", 0.3333, 0.5, 0.1317], ["N", 0.5, 0.8333, 0.1317], ["N", 0.5, 0.3333, 0.1317], ["N", 0.6667, 0.6667, 0.1317], ["N", 0.8333, 1.0, 0.1317], ["N", 0.6667, 0.1667, 0.1317], ["N", 0.8333, 0.5, 0.1317], ["N", 0.0, 0.8333, 0.1317], ["N", 1.0, 0.3333, 0.1317], ["Ga", 0.1667, 0.6667, 0.1759], ["Ga", 0.3333, 1.0, 0.1759], ["Ga", 0.1667, 0.1667, 0.1759], ["Ga", 0.3333, 0.5, 0.1759], ["Ga", 0.5, 0.8333, 0.1759], ["Ga", 0.5, 0.3333, 0.1759], ["Ga", 0.6667, 0.6667, 0.1759], ["Ga", 0.8333, 1.0, 0.1759], ["Ga", 0.6667, 0.1667, 0.1759], ["Ga", 0.8333, 0.5, 0.1759], ["Ga", 0.0, 0.8333, 0.1759], ["Ga", 1.0, 0.3333, 0.1759], ["N", 0.0, 0.5, 0.1904], ["N", 0.1667, 0.8333, 0.1904], ["N", 0.0, 0.0, 0.1904], ["N", 0.1667, 0.3333, 0.1904], ["N", 0.3333, 0.6667, 0.1904], ["N", 0.3333, 0.1667, 0.1904], ["N", 0.5, 0.5, 0.1904], ["N", 0.6667, 0.8333, 0.1904], ["N", 0.5, 0.0, 0.1904], ["N", 0.6667, 0.3333, 0.1904], ["N", 0.8333, 0.6667, 0.1904], ["N", 0.8333, 0.1667, 0.1904], ["Ga", 0.0, 0.5, 0.2346], ["Ga", 0.1667, 0.8333, 0.2346], ["Ga", 0.0, 0.0, 0.2346], ["Ga", 0.1667, 0.3333, 0.2346], ["Ga", 0.3333, 0.6667, 0.2346], ["Ga", 0.3333, 0.1667, 0.2346], ["Ga", 0.5, 0.5, 0.2346], ["Ga", 0.6667, 0.8333, 0.2346], ["Ga", 0.5, 0.0, 0.2346], ["Ga", 0.6667, 0.3333, 0.2346], ["Ga", 0.8333, 0.6667, 0.2346], ["Ga", 0.8333, 0.1667, 0.2346], ["N", 0.1667, 0.6667, 0.249], ["N", 0.3333, 1.0, 0.249], ["N", 0.1667, 0.1667, 0.249], ["N", 0.3333, 0.5, 0.249], ["N", 0.5, 0.8333, 0.249], ["N", 0.5, 0.3333, 0.249], ["N", 0.6667, 0.6667, 0.249], ["N", 0.8333, 1.0, 0.249], ["N", 0.6667, 0.1667, 0.249], ["N", 0.8333, 0.5, 0.249], ["N", 0.0, 0.8333, 0.249], ["N", 1.0, 0.3333, 0.249], ["H", 0.3333, 1.0, 0.272], ["H", 0.1667, 0.1667, 0.272], ["H", 0.3333, 0.5, 0.272], ["H", 0.5, 0.8333, 0.272], ["H", 0.6667, 0.6667, 0.272], ["H", 0.6667, 0.1667, 0.272], ["H", 0.8333, 0.5, 0.272], ["H", 0.0, 0.8333, 0.272], ["H", 1.0, 0.3333, 0.272], ["O", 0.5324, 0.1291, 0.9009], ["Hf", 0.8079, 0.8724, 0.7587], ["Hf", 0.5145, 0.301, 0.8815], ["Mg", 0.6035, 0.94, 0.8129], ["Hf", 0.9885, 0.8341, 0.6942], ["O", 0.4884, 0.9791, 0.6722], ["O", 0.3234, 0.5734, 0.7884], ["O", 0.938, 0.6263, 0.9139], ["O", 0.852, 0.2774, 0.903], ["O", 0.3294, 0.8053, 0.7277], ["O", 0.1671, 0.234, 0.7295], ["Hf", 0.2867, 0.7319, 0.7735], ["O", 0.4523, 0.3559, 0.8438], ["O", 0.9883, 0.1341, 0.9105], ["Hf", 0.1894, 0.0875, 0.755], ["Hf", 0.698, 0.5225, 0.935], ["Hf", 0.6439, 0.804, 0.8698], ["O", 0.999, 0.8885, 0.8407], ["O", 0.676, 0.3114, 0.678], ["Mg", 0.0784, 0.8136, 0.8042], ["O", 0.0953, 0.493, 0.901], ["O", 0.6657, 0.8531, 0.9605], ["O", 0.3978, 0.2067, 0.7319], ["O", 0.0059, 0.0092, 0.9595], ["O", 0.7158, 0.1412, 0.7972], ["Hf", 0.6361, 0.6362, 0.7062], ["O", 0.9523, 0.5692, 0.718], ["O", 0.3491, 0.6553, 0.9547], ["O", 0.1339, 0.9595, 0.9098], ["O", 0.9874, 0.3145, 0.7263], ["O", 0.0866, 0.6969, 0.7704], ["Mg", 0.7593, 0.6044, 0.8202], ["O", 0.8897, 0.6158, 0.8537], ["Hf", 0.4545, 0.5655, 0.8223], ["O", 0.7107, 0.4189, 0.897], ["O", 0.4695, 0.9209, 0.7804], ["O", 0.4933, 0.2265, 0.7893], ["O", 0.3509, 0.1966, 0.9085], ["O", 0.2937, 0.2978, 0.7827], ["O", 0.1962, 0.5582, 0.7397], ["Hf", 0.3883, 0.508, 0.9265], ["O", 0.5119, 0.5083, 0.9595], ["Mg", 0.5001, 0.1409, 0.6951], ["Hf", 0.6896, 0.1244, 0.8785], ["Hf", 0.5054, 0.3906, 0.7614], ["O", 0.6734, 0.5067, 0.7358], ["O", 0.2226, 0.3448, 0.9049], ["O", 0.8583, 0.1581, 0.9587], ["Hf", 0.877, 0.5998, 0.7573], ["O", 0.0037, 0.0385, 0.7783], ["O", 0.8136, 0.6898, 0.9599], ["O", 0.3501, 0.8471, 0.9088], ["Hf", 0.0022, 0.3208, 0.9338], ["O", 0.7504, 0.902, 0.7994], ["O", 0.0208, 0.338, 0.7892], ["Hf", 0.1299, 0.3423, 0.864], ["O", 0.0016, 0.0016, 0.6739], ["O", 0.1744, 0.3032, 0.674], ["O", 0.8186, 0.822, 0.8997], ["O", 0.7395, 0.3086, 0.7451], ["Hf", 0.3262, 0.1846, 0.8189], ["O", 0.2979, 0.4908, 0.8512], ["Hf", 0.1365, 0.6744, 0.9243], ["Hf", 0.8393, 0.9602, 0.9333], ["O", 0.4928, 0.6939, 0.9038], ["O", 0.1175, 0.9318, 0.728], ["O", 0.7304, 0.2905, 0.8509], ["O", 0.333, 0.6823, 0.677], ["O", 0.1227, 0.1866, 0.8382], ["O", 0.8043, 0.6768, 0.6745], ["O", 0.6767, 0.3709, 0.9595], ["Hf", 0.9866, 0.1659, 0.7004], ["O", 0.848, 0.1915, 0.6758], ["O", 0.9902, 0.3923, 0.8467], ["O", 0.359, 0.1742, 0.6734], ["O", 0.143, 0.7532, 0.8791], ["O", 0.537, 0.976, 0.8532], ["O", 0.5235, 0.468, 0.9053], ["Hf", 0.9387, 0.0123, 0.8225], ["O", 0.1275, 0.788, 0.6753], ["O", 0.578, 0.0499, 0.7244], ["O", 0.2427, 0.786, 0.8181], ["O", 0.2196, 0.0106, 0.793], ["Hf", 0.3488, 0.022, 0.9287], ["O", 0.6514, 0.6532, 0.849], ["Hf", 0.8585, 0.3339, 0.8094], ["O", 0.1926, 0.8237, 0.9566], ["Hf", 0.1632, 0.645, 0.7022], ["O", 0.0246, 0.4838, 0.6741], ["O", 0.4988, 0.4852, 0.675], ["O", 0.4257, 0.4713, 0.7304], ["Hf", 0.339, 0.3174, 0.6976], ["O", 0.0325, 0.497, 0.9573], ["Hf", 0.9817, 0.795, 0.8816], ["Hf", 0.8464, 0.3568, 0.7052], ["O", 0.8443, 0.7499, 0.7285], ["O", 0.8767, 0.7459, 0.7863], ["Hf", 0.5823, 0.1274, 0.7653], ["O", 0.6116, 0.7717, 0.7346], ["O", 0.2955, 0.1203, 0.9614], ["O", 0.3392, 0.0645, 0.8517], ["O", 0.8677, 0.0121, 0.7266], ["Hf", 0.5083, 0.8602, 0.7041], ["Hf", 0.168, 0.1508, 0.9292], ["Hf", 0.5027, 0.8424, 0.9354], ["O", 0.6738, 0.963, 0.9078], ["Hf", 0.1702, 0.3897, 0.7604], ["O", 0.8195, 0.4806, 0.7957], ["Hf", 0.3273, 0.8798, 0.8556], ["Hf", 0.8964, 0.4651, 0.8783], ["O", 0.6252, 0.7935, 0.6769], ["O", 0.4837, 0.9933, 0.9584], ["O", 0.5801, 0.5338, 0.7938], ["O", 0.5019, 0.7555, 0.8354], ["O", 0.7946, 0.0113, 0.8536], ["O", 0.178, 0.3229, 0.9582]]}, "structure_after_r2scan": {"lattice_angstrom": [[9.567, 5.524, 0.0], [-9.567, 5.524, 0.0], [0.0, 0.0, 44.291]], "sites_fractional": [["Ga", 0.003, 0.4968, 0.6341], ["Ga", 0.162, 0.8279, 0.6342], ["Ga", 0.0019, 0.0026, 0.6298], ["Ga", 0.1685, 0.3327, 0.6319], ["Ga", 0.3346, 0.6685, 0.6351], ["Ga", 0.335, 0.1658, 0.6322], ["Ga", 0.5028, 0.4995, 0.6323], ["Ga", 0.6609, 0.8276, 0.6354], ["Ga", 0.4973, 0.9956, 0.6317], ["Ga", 0.6681, 0.3311, 0.6364], ["Ga", 0.8292, 0.6669, 0.6341], ["Ga", 0.831, 0.1664, 0.634], ["N", 0.1671, 0.6652, 0.6194], ["N", 0.328, 0.9951, 0.6191], ["N", 0.1707, 0.1683, 0.6172], ["N", 0.335, 0.502, 0.6197], ["N", 0.499, 0.8301, 0.6185], ["N", 0.5048, 0.3333, 0.6189], ["N", 0.6654, 0.6666, 0.6184], ["N", 0.8285, 0.9971, 0.62], ["N", 0.6658, 0.1659, 0.6192], ["N", 0.8344, 0.5, 0.6212], ["N", 0.9981, 0.8312, 0.6188], ["N", 0.0001, 0.3299, 0.6186], ["Ga", 0.1671, 0.6666, 0.5753], ["Ga", 0.3321, 0.9989, 0.575], ["Ga", 0.1679, 0.1675, 0.5739], ["Ga", 0.3338, 0.5011, 0.5752], ["Ga", 0.4999, 0.8323, 0.575], ["Ga", 0.5016, 0.3336, 0.5751], ["Ga", 0.6668, 0.6673, 0.5748], ["Ga", 0.8312, 0.9994, 0.5753], ["Ga", 0.6669, 0.1673, 0.5752], ["Ga", 0.8331, 0.4998, 0.5761], ["Ga", 0.9998, 0.8322, 0.5748], ["Ga", 0.9998, 0.3329, 0.5748], ["N", 0.0, 0.5, 0.5604], ["N", 0.1667, 0.8333, 0.5604], ["N", 0.0, 0.0, 0.5604], ["N", 0.1667, 0.3333, 0.5604], ["N", 0.3333, 0.6667, 0.5604], ["N", 0.3333, 0.1667, 0.5604], ["N", 0.5, 0.5, 0.5604], ["N", 0.6667, 0.8333, 0.5604], ["N", 0.5, 0.0, 0.5604], ["N", 0.6667, 0.3333, 0.5604], ["N", 0.8333, 0.6667, 0.5604], ["N", 0.8333, 0.1667, 0.5604], ["Ga", 0.0, 0.5, 0.5162], ["Ga", 0.1667, 0.8333, 0.5162], ["Ga", 0.0, 0.0, 0.5162], ["Ga", 0.1667, 0.3333, 0.5162], ["Ga", 0.3333, 0.6667, 0.5162], ["Ga", 0.3333, 0.1667, 0.5162], ["Ga", 0.5, 0.5, 0.5162], ["Ga", 0.6667, 0.8333, 0.5162], ["Ga", 0.5, 0.0, 0.5162], ["Ga", 0.6667, 0.3333, 0.5162], ["Ga", 0.8333, 0.6667, 0.5162], ["Ga", 0.8333, 0.1667, 0.5162], ["N", 0.1667, 0.6667, 0.5018], ["N", 0.3333, 1.0, 0.5018], ["N", 0.1667, 0.1667, 0.5018], ["N", 0.3333, 0.5, 0.5018], ["N", 0.5, 0.8333, 0.5018], ["N", 0.5, 0.3333, 0.5018], ["N", 0.6667, 0.6667, 0.5018], ["N", 0.8333, 1.0, 0.5018], ["N", 0.6667, 0.1667, 0.5018], ["N", 0.8333, 0.5, 0.5018], ["N", 0.0, 0.8333, 0.5018], ["N", 1.0, 0.3333, 0.5018], ["Ga", 0.1667, 0.6667, 0.4576], ["Ga", 0.3333, 1.0, 0.4576], ["Ga", 0.1667, 0.1667, 0.4576], ["Ga", 0.3333, 0.5, 0.4576], ["Ga", 0.5, 0.8333, 0.4576], ["Ga", 0.5, 0.3333, 0.4576], ["Ga", 0.6667, 0.6667, 0.4576], ["Ga", 0.8333, 1.0, 0.4576], ["Ga", 0.6667, 0.1667, 0.4576], ["Ga", 0.8333, 0.5, 0.4576], ["Ga", 0.0, 0.8333, 0.4576], ["Ga", 1.0, 0.3333, 0.4576], ["N", 0.0, 0.5, 0.4431], ["N", 0.1667, 0.8333, 0.4431], ["N", 0.0, 0.0, 0.4431], ["N", 0.1667, 0.3333, 0.4431], ["N", 0.3333, 0.6667, 0.4431], ["N", 0.3333, 0.1667, 0.4431], ["N", 0.5, 0.5, 0.4431], ["N", 0.6667, 0.8333, 0.4431], ["N", 0.5, 0.0, 0.4431], ["N", 0.6667, 0.3333, 0.4431], ["N", 0.8333, 0.6667, 0.4431], ["N", 0.8333, 0.1667, 0.4431], ["Ga", 0.0, 0.5, 0.3989], ["Ga", 0.1667, 0.8333, 0.3989], ["Ga", 0.0, 0.0, 0.3989], ["Ga", 0.1667, 0.3333, 0.3989], ["Ga", 0.3333, 0.6667, 0.3989], ["Ga", 0.3333, 0.1667, 0.3989], ["Ga", 0.5, 0.5, 0.3989], ["Ga", 0.6667, 0.8333, 0.3989], ["Ga", 0.5, 0.0, 0.3989], ["Ga", 0.6667, 0.3333, 0.3989], ["Ga", 0.8333, 0.6667, 0.3989], ["Ga", 0.8333, 0.1667, 0.3989], ["N", 0.1667, 0.6667, 0.3845], ["N", 0.3333, 1.0, 0.3845], ["N", 0.1667, 0.1667, 0.3845], ["N", 0.3333, 0.5, 0.3845], ["N", 0.5, 0.8333, 0.3845], ["N", 0.5, 0.3333, 0.3845], ["N", 0.6667, 0.6667, 0.3845], ["N", 0.8333, 1.0, 0.3845], ["N", 0.6667, 0.1667, 0.3845], ["N", 0.8333, 0.5, 0.3845], ["N", 0.0, 0.8333, 0.3845], ["N", 1.0, 0.3333, 0.3845], ["H", 0.3333, 1.0, 0.3614], ["H", 0.1667, 0.1667, 0.3614], ["H", 0.3333, 0.5, 0.3614], ["H", 0.5, 0.8333, 0.3614], ["H", 0.6667, 0.6667, 0.3614], ["H", 0.6667, 0.1667, 0.3614], ["H", 0.8333, 0.5, 0.3614], ["H", 0.0, 0.8333, 0.3614], ["H", 1.0, 0.3333, 0.3614], ["Ga", 0.0027, 0.5031, 0.9991], ["Ga", 0.1699, 0.8353, 0.9985], ["Ga", 0.0023, 0.0014, 0.0009], ["Ga", 0.1671, 0.3324, 0.0007], ["Ga", 0.333, 0.6649, 0.9987], ["Ga", 0.3303, 0.1648, 0.0019], ["Ga", 0.5014, 0.5017, 0.0008], ["Ga", 0.6666, 0.8338, 0.0019], ["Ga", 0.4991, 0.0041, 0.0008], ["Ga", 0.6685, 0.3388, 0.9994], ["Ga", 0.834, 0.6723, 0.9997], ["Ga", 0.8349, 0.1668, 0.9996], ["N", 0.1696, 0.6683, 0.0136], ["N", 0.3329, 0.9996, 0.0153], ["N", 0.1659, 0.1679, 0.0157], ["N", 0.3334, 0.5009, 0.0141], ["N", 0.4975, 0.8341, 0.0139], ["N", 0.4986, 0.3332, 0.0145], ["N", 0.6656, 0.668, 0.0156], ["N", 0.8343, 0.0007, 0.015], ["N", 0.6686, 0.1702, 0.0134], ["N", 0.8376, 0.5051, 0.0139], ["N", 0.0043, 0.8355, 0.014], ["N", 0.0008, 0.3353, 0.0141], ["Ga", 0.1671, 0.667, 0.0579], ["Ga", 0.3328, 0.9993, 0.0589], ["Ga", 0.1664, 0.1669, 0.0592], ["Ga", 0.3334, 0.5004, 0.0584], ["Ga", 0.499, 0.833, 0.0584], ["Ga", 0.5, 0.3334, 0.0586], ["Ga", 0.6668, 0.6668, 0.0591], ["Ga", 0.8338, 0.0005, 0.0588], ["Ga", 0.6672, 0.1675, 0.0581], ["Ga", 0.8344, 0.501, 0.058], ["Ga", 0.0008, 0.8334, 0.0582], ["Ga", 0.0001, 0.3339, 0.0582], ["N", 0.0, 0.5, 0.0731], ["N", 0.1667, 0.8333, 0.0731], ["N", 0.0, 0.0, 0.0731], ["N", 0.1667, 0.3333, 0.0731], ["N", 0.3333, 0.6667, 0.0731], ["N", 0.3333, 0.1667, 0.0731], ["N", 0.5, 0.5, 0.0731], ["N", 0.6667, 0.8333, 0.0731], ["N", 0.5, 0.0, 0.0731], ["N", 0.6667, 0.3333, 0.0731], ["N", 0.8333, 0.6667, 0.0731], ["N", 0.8333, 0.1667, 0.0731], ["Ga", 0.0, 0.5, 0.1173], ["Ga", 0.1667, 0.8333, 0.1173], ["Ga", 0.0, 0.0, 0.1173], ["Ga", 0.1667, 0.3333, 0.1173], ["Ga", 0.3333, 0.6667, 0.1173], ["Ga", 0.3333, 0.1667, 0.1173], ["Ga", 0.5, 0.5, 0.1173], ["Ga", 0.6667, 0.8333, 0.1173], ["Ga", 0.5, 0.0, 0.1173], ["Ga", 0.6667, 0.3333, 0.1173], ["Ga", 0.8333, 0.6667, 0.1173], ["Ga", 0.8333, 0.1667, 0.1173], ["N", 0.1667, 0.6667, 0.1317], ["N", 0.3333, 1.0, 0.1317], ["N", 0.1667, 0.1667, 0.1317], ["N", 0.3333, 0.5, 0.1317], ["N", 0.5, 0.8333, 0.1317], ["N", 0.5, 0.3333, 0.1317], ["N", 0.6667, 0.6667, 0.1317], ["N", 0.8333, 1.0, 0.1317], ["N", 0.6667, 0.1667, 0.1317], ["N", 0.8333, 0.5, 0.1317], ["N", 0.0, 0.8333, 0.1317], ["N", 1.0, 0.3333, 0.1317], ["Ga", 0.1667, 0.6667, 0.1759], ["Ga", 0.3333, 1.0, 0.1759], ["Ga", 0.1667, 0.1667, 0.1759], ["Ga", 0.3333, 0.5, 0.1759], ["Ga", 0.5, 0.8333, 0.1759], ["Ga", 0.5, 0.3333, 0.1759], ["Ga", 0.6667, 0.6667, 0.1759], ["Ga", 0.8333, 1.0, 0.1759], ["Ga", 0.6667, 0.1667, 0.1759], ["Ga", 0.8333, 0.5, 0.1759], ["Ga", 0.0, 0.8333, 0.1759], ["Ga", 1.0, 0.3333, 0.1759], ["N", 0.0, 0.5, 0.1904], ["N", 0.1667, 0.8333, 0.1904], ["N", 0.0, 0.0, 0.1904], ["N", 0.1667, 0.3333, 0.1904], ["N", 0.3333, 0.6667, 0.1904], ["N", 0.3333, 0.1667, 0.1904], ["N", 0.5, 0.5, 0.1904], ["N", 0.6667, 0.8333, 0.1904], ["N", 0.5, 0.0, 0.1904], ["N", 0.6667, 0.3333, 0.1904], ["N", 0.8333, 0.6667, 0.1904], ["N", 0.8333, 0.1667, 0.1904], ["Ga", 0.0, 0.5, 0.2346], ["Ga", 0.1667, 0.8333, 0.2346], ["Ga", 0.0, 0.0, 0.2346], ["Ga", 0.1667, 0.3333, 0.2346], ["Ga", 0.3333, 0.6667, 0.2346], ["Ga", 0.3333, 0.1667, 0.2346], ["Ga", 0.5, 0.5, 0.2346], ["Ga", 0.6667, 0.8333, 0.2346], ["Ga", 0.5, 0.0, 0.2346], ["Ga", 0.6667, 0.3333, 0.2346], ["Ga", 0.8333, 0.6667, 0.2346], ["Ga", 0.8333, 0.1667, 0.2346], ["N", 0.1667, 0.6667, 0.249], ["N", 0.3333, 1.0, 0.249], ["N", 0.1667, 0.1667, 0.249], ["N", 0.3333, 0.5, 0.249], ["N", 0.5, 0.8333, 0.249], ["N", 0.5, 0.3333, 0.249], ["N", 0.6667, 0.6667, 0.249], ["N", 0.8333, 1.0, 0.249], ["N", 0.6667, 0.1667, 0.249], ["N", 0.8333, 0.5, 0.249], ["N", 0.0, 0.8333, 0.249], ["N", 1.0, 0.3333, 0.249], ["H", 0.3333, 1.0, 0.272], ["H", 0.1667, 0.1667, 0.272], ["H", 0.3333, 0.5, 0.272], ["H", 0.5, 0.8333, 0.272], ["H", 0.6667, 0.6667, 0.272], ["H", 0.6667, 0.1667, 0.272], ["H", 0.8333, 0.5, 0.272], ["H", 0.0, 0.8333, 0.272], ["H", 1.0, 0.3333, 0.272], ["O", 0.5266, 0.1357, 0.9003], ["Hf", 0.82, 0.8816, 0.7595], ["Hf", 0.5084, 0.3073, 0.8804], ["Mg", 0.5999, 0.9478, 0.8118], ["Hf", 0.9906, 0.8595, 0.6968], ["O", 0.4875, 0.985, 0.6725], ["O", 0.3162, 0.5774, 0.7884], ["O", 0.9331, 0.6363, 0.9131], ["O", 0.8538, 0.2854, 0.9017], ["O", 0.3305, 0.8069, 0.7283], ["O", 0.1776, 0.2512, 0.7289], ["Hf", 0.283, 0.7375, 0.7739], ["O", 0.4496, 0.3721, 0.8431], ["O", 0.9869, 0.1419, 0.9105], ["Hf", 0.1872, 0.0961, 0.754], ["Hf", 0.6908, 0.5243, 0.9351], ["Hf", 0.6368, 0.8176, 0.8689], ["O", 0.9979, 0.9058, 0.8409], ["O", 0.6791, 0.3133, 0.6783], ["Mg", 0.0793, 0.8266, 0.8042], ["O", 0.09, 0.5054, 0.9002], ["O", 0.6625, 0.8603, 0.9604], ["O", 0.4017, 0.2188, 0.732], ["O", 0.0012, 0.0144, 0.9593], ["O", 0.705, 0.1481, 0.7981], ["Hf", 0.6422, 0.6466, 0.7066], ["O", 0.9491, 0.5629, 0.7193], ["O", 0.3509, 0.6623, 0.9549], ["O", 0.1346, 0.9689, 0.9101], ["O", 0.9775, 0.3014, 0.7276], ["O", 0.0849, 0.704, 0.7709], ["Mg", 0.7575, 0.6196, 0.8203], ["O", 0.885, 0.6288, 0.8538], ["Hf", 0.4528, 0.5723, 0.8224], ["O", 0.7041, 0.4213, 0.8972], ["O", 0.4639, 0.9291, 0.78], ["O", 0.4916, 0.2404, 0.7895], ["O", 0.3484, 0.2098, 0.9088], ["O", 0.2939, 0.3119, 0.7823], ["O", 0.1852, 0.5585, 0.7397], ["Hf", 0.3882, 0.5182, 0.9254], ["O", 0.5086, 0.5131, 0.959], ["Mg", 0.4994, 0.147, 0.6953], ["Hf", 0.6871, 0.1343, 0.8784], ["Hf", 0.5069, 0.404, 0.7616], ["O", 0.6737, 0.5089, 0.7354], ["O", 0.215, 0.3589, 0.9051], ["O", 0.8577, 0.1689, 0.9582], ["Hf", 0.8756, 0.603, 0.7574], ["O", 0.0062, 0.0551, 0.7785], ["O", 0.8103, 0.6898, 0.9598], ["O", 0.3449, 0.8558, 0.9091], ["Hf", 0.0032, 0.3314, 0.9331], ["O", 0.7556, 0.9201, 0.7986], ["O", 0.0109, 0.342, 0.7898], ["Hf", 0.126, 0.3615, 0.8638], ["O", 0.0204, 0.0204, 0.671], ["O", 0.1822, 0.3148, 0.6736], ["O", 0.8158, 0.8363, 0.8989], ["O", 0.7427, 0.3157, 0.7474], ["Hf", 0.3223, 0.1996, 0.8184], ["O", 0.2952, 0.5085, 0.8517], ["Hf", 0.1317, 0.6858, 0.9235], ["Hf", 0.8363, 0.9718, 0.9328], ["O", 0.4885, 0.7049, 0.9029], ["O", 0.1354, 0.9369, 0.7289], ["O", 0.7215, 0.2976, 0.8507], ["O", 0.3289, 0.6888, 0.6769], ["O", 0.1236, 0.2067, 0.838], ["O", 0.8124, 0.6976, 0.6749], ["O", 0.6703, 0.3723, 0.9593], ["Hf", 0.0011, 0.1759, 0.6988], ["O", 0.8498, 0.1876, 0.676], ["O", 0.9832, 0.4063, 0.846], ["O", 0.3622, 0.1847, 0.6733], ["O", 0.1395, 0.767, 0.8785], ["O", 0.5323, 0.9691, 0.8554], ["O", 0.5207, 0.478, 0.904], ["Hf", 0.9393, 0.032, 0.823], ["O", 0.1189, 0.7944, 0.6761], ["O", 0.5799, 0.0589, 0.7246], ["O", 0.2452, 0.8035, 0.8187], ["O", 0.2192, 0.0247, 0.7927], ["Hf", 0.3473, 0.0328, 0.9287], ["O", 0.6478, 0.6649, 0.8495], ["Hf", 0.8484, 0.3416, 0.8092], ["O", 0.1884, 0.8284, 0.957], ["Hf", 0.1594, 0.6526, 0.7024], ["O", 0.0242, 0.4843, 0.675], ["O", 0.5085, 0.4946, 0.6744], ["O", 0.4375, 0.4904, 0.7293], ["Hf", 0.3486, 0.3316, 0.6976], ["O", 0.0304, 0.5042, 0.9571], ["Hf", 0.9761, 0.8067, 0.8814], ["Hf", 0.8451, 0.3548, 0.7067], ["O", 0.8467, 0.7481, 0.73], ["O", 0.8789, 0.7587, 0.7865], ["Hf", 0.5749, 0.1347, 0.7655], ["O", 0.6302, 0.7948, 0.7342], ["O", 0.2925, 0.1275, 0.9615], ["O", 0.3495, 0.0879, 0.8516], ["O", 0.9226, 0.0011, 0.7227], ["Hf", 0.508, 0.8673, 0.7044], ["Hf", 0.1653, 0.16, 0.9294], ["Hf", 0.4996, 0.8504, 0.9352], ["O", 0.6705, 0.9741, 0.9082], ["Hf", 0.1622, 0.3942, 0.7614], ["O", 0.8136, 0.4918, 0.7966], ["Hf", 0.3251, 0.8965, 0.8564], ["Hf", 0.8904, 0.4764, 0.8781], ["O", 0.6225, 0.799, 0.6767], ["O", 0.4803, 0.0, 0.9585], ["O", 0.5819, 0.5511, 0.7931], ["O", 0.505, 0.7646, 0.8322], ["O", 0.7938, 0.0293, 0.8535], ["O", 0.1735, 0.3265, 0.9585]]}, "definitions": "The barrier for holes is the channel's valence edge less the insulator's, and that for electrons is the insulator's conduction edge less the channel's. By our own rule, the glass's valence edge passes over one filled level for every 20 anions, which in oxides usually puts it 0.2 to 0.7 eV under the highest, and with nitrogen can put it further. Its conduction edge passes over up to as many empty levels that are spread over fewer than ten atoms.", "run_times": ["r²SCAN and HSE06 on the channel's crystal (4 atoms): 11 s on 16 vCPUs (Intel Xeon).", "melt, quench and vibrations of the glass with PET-MAD, 6 runs (104 atoms): 1,799 to 2,653 s each on 4 vCPUs (AMD EPYC).", "r²SCAN relaxation of the glass in the DFT code, 6 runs (104 atoms): 200 to 712 s each on 16 vCPUs (AMD EPYC).", "levels of the glass in the DFT code, once with HSE06 and twice with dielectric-dependent PBE0, 6 runs (104 atoms): 451 to 629 s each on 16 vCPUs (AMD EPYC).", "melt and quench of the insulator on the channel with PET-MAD, 10 runs (284 atoms): 1,389 to 2,737 s each on 16 vCPUs (AMD EPYC).", "r²SCAN relaxation of the stack in the DFT code, 10 runs (374 atoms): 408 to 1,107 s each on 16 vCPUs (AMD EPYC, Intel Xeon)."]}